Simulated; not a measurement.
{"material": "amorphous Si₈₁Ca₁₉ oxide", "nominal_atomic_percent": {"Ca": 6.76, "O": 64.41, "Si": 28.83}, "how_its_cells_were_made": "The learned potential PET-MAD-S 1.6 cooled 6 melts of about 101 atoms (starting temperature 4100 to 4300 K) at 90 to 94 K/ps, with its pressure corrected to DFT's, to 45% of their starting temperature, and then to 300 K in a few ps. VASP, in r²SCAN+rVV10 without spin, then relaxed each glass's atoms and volume at 0 K. Springs kept the hot anions from pairing. So fast a quench leaves more disorder than a real glass has, and the composition may really crystallise or unmix.", "cell": "Number 5 of 6. One cell's values scatter about the glass's.", "atoms_in_the_cell": {"Ca": 7, "O": 65, "Si": 29}, "structure": {"method": "A learned potential's quench, last relaxed in r²SCAN+rVV10 by our DFT code.", "cubic_cell_side_angstrom": 11.221, "positions_angstrom": {"Ca": [[5.24, 3.78, 3.24], [6.46, 10.33, 1.81], [0.56, 3.99, 4.36], [8.49, 7.89, 0.93], [5.63, 2.25, 11.21], [3.58, 4.34, 10.56], [8.52, 4.6, 1.84]], "O": [[11.09, 0.91, 3.01], [10.43, 3.43, 2.54], [1.64, 1.26, 8.65], [9.16, 8.39, 4.88], [2.64, 0.05, 10.9], [7.42, 2.92, 3.15], [10.76, 10.47, 5.02], [0.91, 3.16, 7.26], [10.96, 0.66, 7.25], [6.84, 2.34, 9.18], [8.89, 0.78, 8.76], [5.01, 2.51, 5.54], [6.59, 10.9, 8.76], [6.57, 0.77, 4.35], [3.77, 2.26, 9.92], [8.73, 6.84, 8.63], [2.47, 3.82, 3.33], [9.34, 9.9, 7.19], [2.12, 4.99, 8.87], [4.07, 10.59, 1.89], [10.84, 10.36, 9.39], [5.69, 7.18, 4.05], [7.15, 6.58, 6.37], [9.14, 5.81, 11.09], [9.62, 5.72, 6.53], [2.47, 6.33, 10.92], [8.59, 10.1, 0.67], [3.07, 9.36, 6.81], [7.69, 4.57, 8.04], [3.98, 2.99, 1.4], [5.14, 10.36, 10.82], [1.29, 2.38, 1.3], [1.25, 8.27, 9.77], [1.54, 7.58, 1.83], [8.83, 6.62, 2.82], [1.63, 10.04, 2.74], [11.1, 8.1, 6.49], [8.37, 0.38, 2.64], [9.97, 8.12, 10.42], [1.01, 5.62, 6.48], [7.09, 1.4, 6.83], [0.51, 1.82, 5.32], [4.64, 7.29, 6.47], [6.36, 8.12, 1.69], [2.83, 1.27, 3.09], [3.48, 10.37, 4.47], [5.32, 4.99, 5.34], [9.17, 1.47, 4.78], [2.43, 0.73, 6.36], [3.29, 8.71, 0.27], [4.94, 8.79, 8.61], [3.93, 11.19, 8.69], [3.08, 4.17, 6.43], [2.81, 7.19, 8.3], [9.98, 1.41, 0.75], [5.88, 4.41, 10.27], [7.28, 1.07, 0.52], [5.21, 3.94, 7.82], [0.05, 6.15, 9.3], [0.34, 9.65, 0.58], [4.98, 11.17, 6.3], [10.93, 6.46, 4.45], [10.57, 8.54, 2.73], [4.07, 6.74, 1.86], [6.28, 5.41, 2.17]], "Si": [[10.98, 2.08, 1.87], [2.87, 7.31, 0.95], [6.46, 3.92, 8.87], [3.68, 10.24, 0.33], [1.67, 6.67, 9.42], [4.64, 3.89, 6.34], [10.68, 0.83, 4.58], [3.42, 10.74, 6.05], [2.93, 10.91, 3.08], [7.36, 1.04, 8.38], [1.11, 1.51, 7.03], [10.09, 9.28, 5.89], [7.93, 1.51, 3.71], [5.74, 6.58, 5.54], [8.68, 0.44, 0.99], [9.8, 6.57, 9.86], [10.96, 6.53, 6.1], [5.17, 10.28, 9.16], [3.83, 8.16, 7.57], [9.82, 7.45, 3.7], [5.9, 1.13, 5.77], [5.67, 6.87, 2.41], [1.79, 4.48, 7.38], [10.02, 11.02, 8.19], [0.01, 9.12, 10.31], [0.71, 8.97, 1.99], [8.25, 5.94, 7.38], [2.62, 2.66, 2.24], [2.92, 0.98, 9.52]]}}, "density": {"method": "The volume that VASP's r²SCAN+rVV10 gave after the learned potential's quench.", "known_error": "It was 4% from the measured density (root mean square) in 45 oxide glasses and dense films.", "g_per_cm3": 2.51}, "thermal_conductivity": {"method": "Calculated by the harmonic theory of Allen and Feldman, in r²SCAN+rVV10 without spin, by our plane-wave PAW DFT code. That relaxed the cell's atoms again at its volume, to 0.003 eV/Å, and found its force constants by perturbation theory, at 500 eV and Γ. They were interpolated to 4×4×4 wavevectors, with the long-ranged forces of the Born charges. A mode's diffusivity sums its couplings to the others by the heat flux, and we gave that sum's delta function a Gaussian's standard deviation of 1.4 meV, which is four spacings of the lower half of the modes. The modes have Bose–Einstein statistics, and the structure is frozen at every temperature. Anharmonicity, the long free paths of sound waves, any electrons' heat and a film's interfaces are left out.", "known_error": "It usually reads low, and it failed its check on films. For about 55 bulk oxide glasses at room temperature, it gave a median 0.8 of the measured value, and 0.65 to 1.1 for eight in ten. About a quarter of those were measured as diffusivities, which we multiplied by our own heat capacities. For 19 oxide and nitride films the median was 0.8 too, but that range was 0.5 to 1.6, and it predicted the changes between one laboratory's films no better than assuming none. In–Zn and In–Ga–Zn oxides read 0.45 to 0.75, and no oxide of Hf or Zr could be checked. Other temperatures are nearly unchecked, and the cold values can be much lower still, as Si₃N₄'s was at 100 K.", "at_300_k_w_per_m_k": 0.927, "along_x_y_and_z_at_300_k_w_per_m_k": [1.02, 0.839, 0.927], "by_temperature_w_per_m_k": {"100 K": 0.483, "150 K": 0.66, "200 K": 0.78, "250 K": 0.864, "300 K": 0.927, "400 K": 1.01, "500 K": 1.06, "600 K": 1.1}}, "dielectric_response": {"method": "Perturbation theory in r²SCAN+rVV10 by our DFT code, on a shifted 2×2×2 mesh, with the ions' part from the harmonic modes at Γ. One soft mode can dominate that part in a cell.", "known_error": "These weren't themselves checked against measurements. In 356 oxide cells both constants were a median 2% above those of a method in VASP, whose static constant erred by about 25% against measured oxides. That one was 1.6 to 1.8 times too high for five of nine films with much La or Zr, and only 0.4 to 0.6 of the four highest measured constants, those of Nb₂O₅, SrTa₂O₆, LaLuO₃ and a bismuth borate.", "electronic_dielectric_constant": 2.38, "static_dielectric_constant": 5.37, "mean_born_charges_e": {"Ca": 2.32, "O": -1.69, "Si": 3.23}}, "run_times": ["r²SCAN+rVV10 relaxation, perturbation theory with a field and Allen–Feldman sums in our DFT code (101 atoms): 481 s on 16 vCPUs (AMD EPYC)."]}